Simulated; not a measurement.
{"formula": "Nb2C", "space_group": "Pnma", "property": "the formation energy and the cohesive energy", "method": {"name": "the RPA on formation and cohesion, starting from the crystal as relaxed in r²SCAN", "program": "VASP 6.6.1", "as_run": ["VASP calculated the energy by the RPA, with exact exchange, on r²SCAN's orbitals, for the structure that r²SCAN relaxed, and moved no atom."], "by_quantity": ["formation energy, cohesive energy: RPA"], "in_general": "Exact exchange plus correlation in the random-phase approximation (RPA), on r²SCAN's orbitals, for the relaxed crystal, its elements and most free atoms, without vibrations. It takes metals and magnets. In our tests it missed 41 measured formation enthalpies by 0.05 eV per atom on average, and r²SCAN by 0.07. Twelve light insulators' cohesive energies were 0.1 to 0.4 eV per atom below the measurements in Goldzak et al. (2022). VASP gives the exchange and correlation energies. In a second check, our DFT code repeats them for the crystal and most elements, but no free atom. Our own scripts combine and extrapolate runs with several cutoffs, k-meshes, boxes and frozen cores.", "caveats": ["The error is judged from the changes with the k-mesh and from tests against a second program. The cohesive energy's error also has an allowance for the free atoms, which is largest, and partly a guess, for an open d shell. Both errors leave out the RPA's own error.", "The RPA's orbitals, r²SCAN's and not PBEsol's, were chosen here partly because they matched measured energies and volumes slightly better, in tests that may have included this crystal.", "This is the form with its C ordered in Pnma. Other orderings have been reported."]}, "notes": ["VASP calculated the energy by the RPA, with exact exchange, on r²SCAN's orbitals, for the structure that r²SCAN relaxed, and moved no atom.", "The error is judged from the changes with the k-mesh and from tests against a second program. The cohesive energy's error also has an allowance for the free atoms, which is largest, and partly a guess, for an open d shell. Both errors leave out the RPA's own error. Between two forms of one formula the elements cancel, which usually leaves an error of 0.01 to 0.025 eV per atom. The calculations went as far as 36 k-points for Nb₂C, with reduced cutoffs on the finest mesh."], "values": {"formation_energy_by_the_RPA_in_eV_per_atom": -0.6, "cohesive_energy_by_the_RPA_in_eV_per_atom": 7.61}, "structure": {"cell": {"a": 10.973, "b": 3.093, "c": 4.976}, "sites": [["Nb", "4c", 0.0461, 0.25, 0.246], ["Nb", "4c", 0.2033, 0.25, 0.7348], ["C", "4c", 0.3757, 0.25, 0.4902]], "relaxed_in": "r²SCAN", "starting_structure": "a calculated one from the Materials Project"}, "notes_on_the_results": {"notes": ["Formation energy by the RPA: −0.60 ± 0.03 eV per atom, from bcc Nb (space group Im-3m) and graphite (space group P6_3/mmc), whose energies were found beforehand. Solid Nb and C are as r²SCAN+rVV10 relaxed them.", "r²SCAN itself gives a formation energy of −0.591 eV per atom.", "Cohesive energy by the RPA: 7.61 ± 0.18 eV per atom, from free atoms, without zero-point motion. For comparison, it gives 7.0 ± 0.3 for bcc Nb and 7.10 for graphite, in eV per atom.", "r²SCAN itself gives a cohesive energy of 7.42 eV per atom. On the same structure as the RPA, exact exchange alone gives 2.9 eV per atom."], "on_the_method": {"uncertainty_of_the_calculation": {"formation energy": "0.03 eV per atom", "cohesive energy": "0.18 eV per atom"}}}, "run_times": {"this_calculation": ["Choice of k-meshes: 2 s on 4 vCPUs (AMD EPYC).", "VASP, r²SCAN ground state (12 atoms, 1,296 k-points): 15 min on 16 vCPUs (Intel Xeon).", "VASP, RPA@r²SCAN total energy with its ground state (12 atoms, 6 k-points, 540 eV cutoff, all bands, 360 eV response cutoff): 74 min on 32 vCPUs (AMD EPYC).", "VASP, RPA@r²SCAN total energy at reduced cutoffs with its ground state (12 atoms, 6 k-points, 400 eV cutoff, bands to 220 eV, 150 eV response cutoff): 4.6 min on 16 vCPUs (AMD EPYC).", "VASP, RPA@r²SCAN total energy at reduced cutoffs with its ground state, 2 runs (12 atoms, 400 eV cutoff, bands to 220 eV, 150 eV response cutoff): 26 min (16 k-points) and 60 min (36 k-points) on 32 vCPUs.", "Together these used 91 vCPU-hours."]}}